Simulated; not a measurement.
{"property": "core-level binding energies and their shifts (XPS)", "surface": "bare TiN(100)", "species": "AlMe2Cl (chlorodimethylaluminium), adsorbed whole. Its Al is bonded to 1 N of the surface; its Cl is bonded to 1 Ti of the surface; 1 of its C is bonded to 1 Ti of the surface.", "structure_from": "r²SCAN+rVV10 in our DFT code relaxed it, after a search with a learned potential. It's the lowest structure found in which the adsorbate stays whole, and its reactions, which may lead lower, weren't searched for. In that functional it lies at -2.40 eV from the clean slab and the free adsorbate.", "series": ["Core levels after adsorption of the methylaluminium chlorides on bare TiN(100), changing the number of Cl", "Core levels after adsorption of compounds of Al on bare TiN(100), changing the ligands", "Core levels after adsorption of AlMe2Cl on the bare (100) faces of cubic nitrides and carbides, changing the compound", "Core levels after adsorption of AlMe2Cl on the metals, nitrides and oxides that meet in selective deposition, changing the surface"], "slab": "The slab was cut from the bulk crystal, with 4 atomic layers. The lowest 2 are held at the bulk's places. Here its cell has 52 Ti, 52 N, Al, 2 C, 6 H and Cl in all, on 1.16 nm², which makes 0.86 of the added species per nm².", "definition": "A binding energy is the energy that takes one electron out of that atom's core shell, with the other electrons relaxed and the nuclei held, as in the main line of an X-ray photoelectron spectrum (XPS). It counts from the Fermi level. For a shift from a gas, the clean face's work function is added. A shift is this line less the other, so that a positive one is a higher binding energy. Its initial-state part is the change in the depth of the shell's Kohn–Sham level without a hole, and its final-state part is the rest, which is negative where the hole is better screened. Satellites, multiplets and vibrations are left out.", "method": "Plane-wave PAW DFT in VASP 6.6.1, in r²SCAN, RPBE and PBEsol, all on that one structure, with a cutoff of 450 eV, real-space projectors, Gaussian smearing of 0.15 eV, a Γ-centred 3×3 mesh, and the Coulomb kernel cut off across the vacuum. The PAW files are Ti_sv, N_GW, Al_GW, C, H and Cl_GW. Each energy is the difference of two self-consistent total energies, with and without the hole (ΔSCF). The hole is spherical and has no spin, and the rest of the core is frozen. The runs have no spin. The electron goes to the Fermi level. Our own classical correction, for a charge and its mirror image with the calculated dipole, takes out the repulsion of the hole's periodic images. Charges are Bader's, from critic2, and count the hole's own. They're only a rough guide to a shift, since a hole makes its atom's basin swell, and the border between two atoms of one element moves easily. So a species' gain of Bader electrons overstates what the hole draws from the slab, most of all where its atom is bonded to the surface. A bond here is a distance within about 0.4 Å of the sum of two covalent radii.", "scale": "The calculation gives only differences, so each functional is made to match one measured line of each element, which no shift depends on: Al 2p3/2 at 72.7 eV from the Fermi level in aluminium (as given by Preobrajenski et al., 2021); Cl 2p3/2 at 207.39 eV in HCl gas (as given by Beach, 1985); C 1s at 290.84 eV in CH4 gas (as given by Wang and Chong, 2025); Ti 2p3/2 at 453.8 eV from the Fermi level in titanium (as given by the X-Ray Data Booklet); N 1s at 405.52 eV in NH3 gas (as given by Jana and Herbert, 2023).", "known_errors": "Our lab check was on faces of metals, clean and with atoms or small molecules. r²SCAN missed 19 measured shifts of the substrate's own top atoms by 0.07 eV on average, or 20% of their mean size (RPBE by 0.06 eV and PBEsol by 0.06 eV), and by 0.1 at most, and had the right sign in 15 of the 15 of 0.2 eV or more. It missed 34 binding energies by 0.20 eV on average, or 0.05% (RPBE by 0.26 eV and PBEsol by 0.27 eV), and by 0.7 at most. In a change of those from one species or surface to another it missed by 0.29 eV, or 23% of the changes' mean size. That met our own marks. It had no case like this one, with such a species on this sort of substrate, so these values' errors may be larger. The scale of Al and Ti is set in a metallic crystal, and carries over to other materials less well. On such scales r²SCAN's binding energies of gases were off from measurements by -0.1 to +0.1 eV for Sn, -1.2 to -0.3 eV for Ti, -1.1 to -0.3 eV for Cr, +0.3 to +0.4 eV for Fe and +0.2 to +0.9 eV for Co (at most 0.3%), and no other element was tested. A distance between such a line and another element's has that error too, and shifts between like compounds should be surer. On the molecules by which we chose the PAW files, r²SCAN's shifts differed on average from those of all-electron PySCF, whose whole core relaxes, by 0.15 eV for Al (6%; 6 molecules; 0.09 eV in the final-state part alone), 0.09 eV for Cl (3%; 7 molecules; 0.03 eV in the final-state part alone), 0.05 eV for C (1%; 10 molecules; 0.03 eV in the final-state part alone), 0.09 eV for Ti (3%; 3 molecules; 0.10 eV in the final-state part alone) and 0.04 eV for N (1%; 8 molecules; 0.02 eV in the final-state part alone). In tests on Al, Cu or Ru, a line moved by 0.02 eV on average and 0.07 at most with the holes twice as far apart, at the same coverage (6 holes, in PBEsol); by 0.01 eV on average and 0.02 at most with a finer k-mesh (6 holes, in PBEsol); by 0.04 eV on average and 0.14 at most with a cutoff of 600 eV and exact projectors (6 holes, in r²SCAN). At the top of a tall species the holes' distance moved one by 0.11 eV. No thicker slab of a metal was tested. No shift of a surface species from a free molecule was checked against measurements, and such a one also has the error of the face's vacuum level. The lines are for this coverage, and include the field of the species in the other cells. In three PBEsol tests outside metals, a quarter of the coverage moved a line by 0.14 to 0.37 eV, or 14 to 27% of the species' change to the vacuum level. A line also depends on its structure: bonds 0.02 Å shorter moved one molecule's Hf 4f by 0.22 eV.", "substrate": {"about": "Its own lines are of a hole in a supercell of 128 atoms of the bulk crystal, at the slab's calculated lattice. The scales' crystals have lattices of their own, so even a pure metal's line can differ a little from the one that sets its scale.", "binding_energy_eV": {"Ti 2p3/2": {"r²SCAN": 454.73, "RPBE": 454.75, "PBEsol": 454.76}, "N 1s": {"r²SCAN": 397.22, "RPBE": 397.22, "PBEsol": 397.43}}, "clean_face's_work_function_eV": {"r²SCAN": 2.71, "RPBE": 2.63, "PBEsol": 2.91}, "work_function_with_the_species_in_r²SCAN_eV": 3.24}, "lines": [{"line": "Al 2p3/2", "atom": "Al1", "which_is": "Al in AlMe2Cl, bonded to 2 C and Cl, and to N of the surface", "atoms_like_it_with_itself": 1, "bond_lengths_ang": {"C": [1.97, 1.99], "Cl": [2.23], "surface N": [1.92]}, "height_over_the_clean_face's_outermost_heavy_atom_ang": 2.0, "binding_energy_eV": {"r²SCAN": 74.09, "RPBE": 73.97, "PBEsol": 73.83}, "shifts": [{"from": "free AlMe2Cl's Al bonded to 2 C and Cl", "eV": {"r²SCAN": -3.66, "RPBE": -3.74, "PBEsol": -3.63}, "initial-state_part_in_r²SCAN_eV": -1.26, "final-state_part_in_r²SCAN_eV": -2.4}], "in_r²SCAN": {"bader_charge_without_and_with_the_hole_e": [2.32, 2.37], "species'_gain_of_bader_electrons_with_the_hole": 0.51, "correction_for_the_hole's_images_already_included_eV": -0.04}}, {"line": "Cl 2p3/2", "atom": "Cl2", "which_is": "Cl in AlMe2Cl, bonded to Al, and to Ti of the surface", "atoms_like_it_with_itself": 1, "bond_lengths_ang": {"Al": [2.23], "surface Ti": [2.63]}, "height_over_the_clean_face's_outermost_heavy_atom_ang": 2.5, "doubt": "With a hole in every cell the work function is under 2 eV, so the species probably draws too many electrons. In one such test, putting the holes twice as far apart cut those by 30%, and the line by 0.11 eV.", "binding_energy_eV": {"r²SCAN": 200.03, "RPBE": 199.94, "PBEsol": 199.88}, "shifts": [{"from": "free AlMe2Cl's Cl bonded to Al", "eV": {"r²SCAN": -2.61, "RPBE": -2.72, "PBEsol": -2.59}, "initial-state_part_in_r²SCAN_eV": -0.43, "final-state_part_in_r²SCAN_eV": -2.18}], "in_r²SCAN": {"bader_charge_without_and_with_the_hole_e": [-0.82, -0.09], "species'_gain_of_bader_electrons_with_the_hole": 0.31, "correction_for_the_hole's_images_already_included_eV": -0.07}}, {"line": "C 1s", "atom": "C3", "which_is": "C in AlMe2Cl, bonded to 3 H and Al, and to Ti of the surface", "atoms_like_it_with_itself": 1, "bond_lengths_ang": {"H": [1.09, 1.1, 1.1], "Al": [1.99], "surface Ti": [2.65]}, "height_over_the_clean_face's_outermost_heavy_atom_ang": 2.5, "binding_energy_eV": {"r²SCAN": 284.48, "RPBE": 284.44, "PBEsol": 284.41}, "shifts": [{"from": "free AlMe2Cl's C bonded to 3 H and Al", "eV": {"r²SCAN": -2.71, "RPBE": -2.82, "PBEsol": -2.68}, "initial-state_part_in_r²SCAN_eV": -0.58, "final-state_part_in_r²SCAN_eV": -2.13}], "in_r²SCAN": {"bader_charge_without_and_with_the_hole_e": [-0.79, -1.42], "species'_gain_of_bader_electrons_with_the_hole": 0.34, "correction_for_the_hole's_images_already_included_eV": -0.06}}, {"line": "C 1s", "atom": "C4", "which_is": "C in AlMe2Cl, bonded to 3 H and Al", "atoms_like_it_with_itself": 1, "bond_lengths_ang": {"H": [1.1, 1.1, 1.1], "Al": [1.97]}, "height_over_the_clean_face's_outermost_heavy_atom_ang": 2.9, "binding_energy_eV": {"r²SCAN": 284.48, "RPBE": 284.43, "PBEsol": 284.37}, "shifts": [{"from": "free AlMe2Cl's C bonded to 3 H and Al", "eV": {"r²SCAN": -2.72, "RPBE": -2.83, "PBEsol": -2.71}, "initial-state_part_in_r²SCAN_eV": -0.72, "final-state_part_in_r²SCAN_eV": -2.0}], "in_r²SCAN": {"bader_charge_without_and_with_the_hole_e": [-0.7, -1.42], "species'_gain_of_bader_electrons_with_the_hole": 0.39, "correction_for_the_hole's_images_already_included_eV": -0.06}}, {"line": "Ti 2p3/2", "atom": "Ti5", "which_is": "surface Ti bonded to 5 N, and to C of the species", "atoms_like_it_with_itself": 1, "bond_lengths_ang": {"N": [2.05, 2.06, 2.13, 2.13, 2.21], "species C": [2.65]}, "height_over_the_clean_face's_outermost_heavy_atom_ang": -0.1, "binding_energy_eV": {"r²SCAN": 454.78, "RPBE": 454.79, "PBEsol": 454.8}, "shifts": [{"from": "the substrate's own line", "eV": {"r²SCAN": 0.05, "RPBE": 0.03, "PBEsol": 0.04}, "initial-state_part_in_r²SCAN_eV": 0.14, "final-state_part_in_r²SCAN_eV": -0.09}], "in_r²SCAN": {"bader_charge_without_and_with_the_hole_e": [1.81, 1.43], "correction_for_the_hole's_images_already_included_eV": 0.0}}, {"line": "N 1s", "atom": "N6", "which_is": "surface N bonded to 5 Ti, and to Al of the species", "atoms_like_it_with_itself": 1, "bond_lengths_ang": {"Ti": [2.19, 2.2, 2.21, 2.21, 2.21], "species Al": [1.92]}, "height_over_the_clean_face's_outermost_heavy_atom_ang": 0.1, "binding_energy_eV": {"r²SCAN": 397.22, "RPBE": 397.19, "PBEsol": 397.39}, "shifts": [{"from": "the substrate's own line", "eV": {"r²SCAN": 0.0, "RPBE": -0.03, "PBEsol": -0.05}, "initial-state_part_in_r²SCAN_eV": -0.13, "final-state_part_in_r²SCAN_eV": 0.13}], "in_r²SCAN": {"bader_charge_without_and_with_the_hole_e": [-2.02, -1.64], "correction_for_the_hole's_images_already_included_eV": 0.0}}, {"line": "Ti 2p3/2", "atom": "Ti7", "which_is": "surface Ti bonded to 5 N, and to Cl of the species", "atoms_like_it_with_itself": 1, "bond_lengths_ang": {"N": [2.05, 2.06, 2.12, 2.15, 2.21], "species Cl": [2.63]}, "height_over_the_clean_face's_outermost_heavy_atom_ang": -0.1, "binding_energy_eV": {"r²SCAN": 454.81, "RPBE": 454.82, "PBEsol": 454.82}, "shifts": [{"from": "the substrate's own line", "eV": {"r²SCAN": 0.09, "RPBE": 0.06, "PBEsol": 0.07}, "initial-state_part_in_r²SCAN_eV": 0.19, "final-state_part_in_r²SCAN_eV": -0.1}], "in_r²SCAN": {"bader_charge_without_and_with_the_hole_e": [1.83, 1.45], "correction_for_the_hole's_images_already_included_eV": 0.0}}], "agreement_of_the_functionals": {"shifts_whose_sign_they_agree_on": 4, "shifts_whose_sign_they_disagree_on": 0, "other_shifts_within_0.1_eV_of_zero_in_one_or_more": 3, "their_mean_span": "0.08 eV, or 5% of the shifts' mean size"}, "clean_face's_top_atoms'_binding_energies_in_r²SCAN_eV": ["N bonded to 5 Ti, 0.0 Å deep: 396.83", "Ti bonded to 5 N, 0.2 Å deep: 454.80", "N bonded to 6 Ti, 2.2 Å deep: 397.44", "Ti bonded to 6 N, 2.2 Å deep: 454.55"], "structure": {"about": "In Å, with z along the outward normal. The atoms with lines are numbered, and the rest of the species and the slab's nearest atoms follow.", "cell_ang": [[10.77, 0.0, 0.0], [0.0, 10.77, 0.0], [0.0, 0.0, 21.0]], "atoms": ["Al1 0.00 0.00 0.00", "Cl2 0.00 2.17 0.52", "C3 -1.81 -0.64 0.52", "C4 1.44 -0.98 0.91", "Ti5 -1.90 -0.41 -2.12", "N6 0.26 0.02 -1.90", "Ti7 -0.16 2.18 -2.11", "H -2.78 -0.50 0.03", "H -1.93 -0.08 1.46", "H -1.76 -1.70 0.78", "H 1.26 -0.95 1.99", "H 2.44 -0.57 0.74", "H 1.49 -2.04 0.64", "N -1.82 -0.39 -4.17", "N -0.58 4.18 -2.05", "N -0.16 2.09 -4.16", "N -3.91 -0.82 -2.05", "N 1.93 2.52 -2.07", "N -2.25 1.69 -2.05", "N -1.41 -2.48 -2.05", "Ti 2.39 0.43 -2.18", "Ti 0.69 -2.12 -2.18", "Ti 0.24 0.03 -4.11", "Ti -3.87 -0.81 -4.19", "Ti -0.57 4.14 -4.19", "Ti -2.21 1.66 -4.17", "Ti -1.40 -2.45 -4.18", "Ti 1.90 2.50 -4.19", "Ti 1.51 4.60 -2.19", "Ti -2.66 3.75 -2.18", "Ti -3.48 -2.90 -2.19", "Ti -4.33 1.28 -2.19", "N 2.75 -1.65 -2.06", "N 2.32 0.43 -4.17", "N 0.66 -2.05 -4.17", "N 1.09 -4.13 -2.03", "N 1.50 4.58 -4.18"]}, "run_times": ["the ground state of a slab in VASP, in PBEsol and then RPBE and then r²SCAN (114 atoms): 2,947 s on 16 vCPUs (AMD EPYC).", "a core hole of a slab in VASP, in PBEsol and then RPBE and then r²SCAN, 7 runs (114 atoms): 2,544 to 4,628 s each on 16 vCPUs (AMD EPYC, Intel Xeon)."]}